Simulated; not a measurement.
{"step": "C2H4* + O* → CH2CH* + OH*", "face": "Ir(211)", "about": "Part of a network of reactions for the thermal atomic layer deposition of Ir on itself. The slab was cut from the crystal at rev-vdW-DF2's lattice (a = 3.859 Å), and is 8.5 Å thick, with its lowest 50% of atoms held. It has (111) terraces three atoms wide, between (100) steps. In rev-vdW-DF2's tests of this slab with Cl, CO and an adatom, a finer k-mesh than the energies' moved an energy of adsorption by up to 0.008 eV (0.4%), a wider cell (where the site was the same) by 0.009 eV (0.5%), and more held layers by 0.02 eV (1.2%), where the percentages are of those energies' mean size.", "method": "Plane-wave PAW DFT in our DFT code. rev-vdW-DF2 made the structures and vibrations, from starts that learned potentials proposed, and r²SCAN+rVV10, optB88-vdW and RPBE are single points on those structures. optB88-vdW is close kin to rev-vdW-DF2, so their agreement shows little, and RPBE has no dispersion, so it binds large fragments too weakly. A star marks what is adsorbed. Each fragment is alone in its cell on a clean face, where a film that grows is crowded and rough. Energies are electronic, with no zero-point energy unless they say so. The slab is Ir72, with its lowest 36 atoms held, in a cell of 1.09 nm² by 25 Å, with a dipole correction. Its k-mesh is 2×2 shifted for structures and 3×3 shifted for energies, which are extrapolated from a Gaussian smearing of 0.2 eV. Each energy had a search for lower electronic states. rev-vdW-DF2's also tested for a magnet, and the other methods have spin only where it found one. Wavenumbers are with the slab held still, so by the reduced mass the stretch of a bond to one of its atoms is too low, by up to about half where that atom is much the lighter. Reactants and products are each at their lowest found, and apart, from runs that aren't among those timed here. Atoms count as bonded within 1.22 times the sum of their covalent radii plus 0.1 Å, and hollows of different stacking aren't told apart.", "search": "The learned potential PET-MAD began 18 scans and 40 guesses with the bonds half made, and refined the lowest, which it also tried at 24 other places. Another learned potential climbed from 32 copies of the lowest tops. DFT tried 2 of the lowest paths, and a lower one may exist. Moves between sites and conformers are taken to be faster than the step. One calculator jumped between all these structures, which is the likely cause of any warning on its trajectory's energy.", "known_errors": ["Against 15 barriers of small molecules on Ru, Rh, Ir and NiAl, derived from measurements (three are those of functionals that match molecular beams, one of them RPBE), the mean absolute error was 0.41 eV (46% of the mean size) in rev-vdW-DF2, 0.50 (55%) in r²SCAN+rVV10, 0.35 (39%) in optB88-vdW and 0.16 (18%) in RPBE. On average rev-vdW-DF2 put the 7 from the gas 0.56 eV (77%) too low, the 5 splittings on the surface 0.29 eV (31%) too low and the 3 recombinations 0.28 eV (22%) too high. In rev-vdW-DF2, 29 differences between them of over 0.2 eV (0.87 on average) were 58% off, and 86% had the right sign. So rev-vdW-DF2 missed our pass mark (0.2 eV and 25%, with differences under 50% off and 85% right in sign). RPBE met it. Trends between faces are barely tested. No measured case had a halogen, a precursor or a large ligand, or was on Mo or a silicide.", "A random 162 steps were searched again on PET-MAD alone, about three times as hard and from another seed. In rev-vdW-DF2 its top was over 0.1 eV lower (about 14% of a typical barrier) in 24, and that much higher in 11. Only 10 of the lower ones were converged saddles that lead to the products, and those were at most 0.5 eV lower.", "As a test of the program alone, VASP made r²SCAN+rVV10 single points on the same structures for 1099 steps of smaller fragments without spin. Its barriers differed from our DFT code's by a mean 0.004 eV (0.6% of their mean size), and by at most 0.03."], "outcome": "The top is a saddle that was converged on DFT's forces, with a negative curvature along its mode. DFT relaxations from its two sides gave the structures before and after it. Those could stop at 0.05 eV/Å, so either may be a shelf and no true minimum.", "top_above_the_reactants_eV": {"rev-vdW-DF2": 1.71, "r²SCAN+rVV10": 1.73, "optB88-vdW": 1.79, "RPBE": 1.75, "range": "0.08 eV, 5% of their mean size (0.08 eV without RPBE)"}, "reaction_energy_eV": {"rev-vdW-DF2": -0.08, "r²SCAN+rVV10": -0.18, "optB88-vdW": -0.05, "RPBE": -0.07, "range": "0.13 eV, of values near zero (0.13 eV without RPBE)", "signs": "agree"}, "rates": {"about": "By transition-state theory, at kT/h over the highest in free energy of the top and the two sides, with no tunnelling, diffusion or count of equivalent paths. Where two fragments meet, a constant is per site, and is to be multiplied by both coverages. The adsorbate's atoms vibrate harmonically on a rigid slab, with imaginary modes and those under 50 cm⁻¹ raised to that, which understates the entropy of what is loosely bound.", "°C": [200, 300, 400], "forward": {"rev-vdW-DF2_zero_point_change_to_the_top_eV": -0.15, "rev-vdW-DF2_prefactor_over_the_top_at_300_°C_per_s": "8.1e+12", "log10_rate_constant_per_s": {"rev-vdW-DF2": [-3.7, -0.7, 1.3], "r²SCAN+rVV10": [-4.0, -0.9, 1.2], "optB88-vdW": [-4.6, -1.5, 0.7], "RPBE": [-4.1, -1.1, 1.0], "range": [0.9, 0.8, 0.6], "range_without_RPBE": [0.9, 0.8, 0.6]}}, "backward": {"rev-vdW-DF2_zero_point_change_to_the_top_eV": -0.17, "rev-vdW-DF2_prefactor_over_the_top_at_300_°C_per_s": "7.8e+12", "log10_rate_constant_per_s": {"rev-vdW-DF2": [-4.4, -1.3, 0.8], "r²SCAN+rVV10": [-5.7, -2.4, -0.1], "optB88-vdW": [-5.0, -1.8, 0.4], "RPBE": [-4.7, -1.6, 0.6], "range": [1.3, 1.1, 0.9], "range_without_RPBE": [1.3, 1.1, 0.9]}}}, "in_rev-vdW-DF2": {"apart": {"C2H4*": "C to 1 Ir (×2)", "O*": "O to 2 Ir", "CH2CH*": "C to 2 Ir; C to 1 Ir", "OH*": "O to 2 Ir"}, "along_the_path": {"before": {"eV_against_the_top_on_the_structures_mesh": -1.57, "parting_C4–H5_Å": 1.09, "forming_H5–O7_Å": 3.74, "bonded": "C to 2 Ir; H to 1 Ir; C to 1 Ir; O to 2 Ir"}, "top": {"eV_against_the_top_on_the_structures_mesh": 0.0, "parting_C4–H5_Å": 1.53, "forming_H5–O7_Å": 1.34, "bonded": "C to 1 Ir; C to 2 Ir; H to 1 Ir; O to 2 Ir"}, "after": {"eV_against_the_top_on_the_structures_mesh": -1.44, "parting_C4–H5_Å": 2.98, "forming_H5–O7_Å": 0.98, "bonded": "C to 1 Ir; C to 2 Ir; O to 2 Ir"}}, "at_the_top": {"bonds_to_the_slab_Å": {"C1–Ir(s)": [2.18], "C4–Ir(s)": [2.15, 2.18], "H5–Ir(s)": [1.83], "O7–Ir(s)": [1.98, 2.12]}, "own_bonds_Å": {"C1–H2": 1.09, "C1–H3": 1.09, "C1–C4": 1.43, "C4–H6": 1.09}, "bader_charge_e": -0.71, "bader_charges_e": {"C1": -0.09, "H2": 0.05, "H3": 0.06, "C4": -0.34, "H5": 0.37, "H6": 0.07, "O7": -0.84}, "work_function_eV": {"clean": 5.53, "with_it": 5.17}, "d_band_centre_of_the_bonded_atoms_when_clean_eV": -1.9, "largest_move_of_a_slab_atom_Å": 0.1, "wavenumbers_cm-1": "1648i 105 132 207 232 305 403 470 505 654 733 868 934 981 1155 1199 1424 1477 3007 3034 3093", "structure_Å": "C1 0.00 0.00 1.99; H2 -0.68 0.40 2.75; H3 0.89 0.61 1.79; C4 0.03 -1.41 1.75; H5 1.36 -2.15 1.86; H6 -0.64 -2.08 2.30; O7 2.47 -2.82 1.54; Ir(s) -0.98 -0.42 0.09; Ir(s) 1.12 -2.15 0.05; Ir(s) 3.26 -3.92 0.10"}}, "run_times": ["a search for a fragment's poses with the learned potential PET-MAD (78 atoms): 127 s on 16 vCPUs (AMD EPYC).", "a search for a step's saddles with the learned potential PET-MAD (79 atoms): 1,806 s on 16 vCPUs (Intel Xeon).", "rev-vdW-DF2 search for a saddle and its ends in our DFT code, with the learned potential PET-MAD choosing the steps, 2 runs (79 atoms): 578 to 1,088 s each on 16 vCPUs (AMD EPYC, Intel Xeon).", "rev-vdW-DF2 relaxation of a slab in our DFT code (72 atoms): 37 s on 16 vCPUs (AMD EPYC).", "rev-vdW-DF2 single point on a slab in our DFT code, with a search for lower electronic states, 3 runs (72 to 79 atoms): 23 to 450 s each on 16 vCPUs (AMD EPYC, Intel Xeon).", "r²SCAN+rVV10 single point on a slab in our DFT code, with a search for lower electronic states, 2 runs (72 to 79 atoms): 120 to 212 s each on 16 vCPUs (AMD EPYC).", "optB88-vdW single point on a slab in our DFT code, with a search for lower electronic states, 2 runs (72 to 79 atoms): 48 to 64 s each on 16 vCPUs (AMD EPYC).", "RPBE single point on a slab in our DFT code, with a search for lower electronic states, 2 runs (72 to 79 atoms): 37 to 55 s each on 16 vCPUs (AMD EPYC).", "searches for saddles and their ends with a learned potential, and not DFT (79 atoms): 18 s on one shared H100.", "rev-vdW-DF2 force constants of an adsorbate by finite differences in our DFT code, 2 runs (79 atoms): 348 to 351 s each on 16 vCPUs (AMD EPYC)."]}